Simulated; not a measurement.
{"material": "amorphous SiO₂/largely crystalline HfO₂ with an oxide layer of 75% Pb and 25% Cs", "family": "dipole layers between amorphous silica and largely crystalline hafnia", "design": {"dopant": "Cs", "codopant": "Pb", "share": 75}, "added_cations_1e14_per_cm2": {"Cs": 1.81, "Pb": 5.44}, "method": "Learned potentials made this structure. NEP89 quenched the two films, and PET-MAD relaxed them, and then, with every mass set to 25 u, melted the middle of the stack at 5000 K, held it at 3200 K for 4.5 ps, cooled it to 1400 K in 9 ps and then to 100 K, and relaxed it. r²SCAN at 500 eV (PAW, Γ point, dipole correction) then relaxed it for up to 12 steps, towards 0.12 eV/Å. Atoms tagged 0 stayed where the potentials put them, and those tagged 2 moved as one body. The undoped stacks' and crystalline oxides' values were calculated beforehand in the DFT code, with the same PAW files. A threshold shift is the vacuum step of a blank, which is the same stack with a layer of HfO₂, less this stack's.", "check_against_measurements": "This method missed its check: for six elements, differences between mean shifts were 0.32 V off, where 0.25 was allowed and predicting no change gives 0.44. That supports a large change's direction, and not its size. The other quantities are unchecked. No measured shift was compared for Cs. No measured shift was compared for Pb.", "limits": "There is no silicon channel, gate metal or fixed charge, and the layer was put at the interface by hand. The potentials have no explicit long-range electrostatics. PET-MAD's energies favour large dipoles more than r²SCAN's do, so it probably exaggerates differences between layers. The slab's free faces can set its gap. The melt's height is fixed by an assumed volume for each oxide, which the added thickness mostly repeats.", "note": "This is one small glass. Its step scatters from glass to glass by 0.6 to 1.2 V, depending on the layer, so only the mean of many is a prediction. A state's shares are as the DFT code divides it among the atoms, and another division would give other shares.", "zero_of_the_shifts": "The blank only adds HfO₂ to HfO₂, which should shift nothing, yet its vacuum step lies 0.26 ± 0.05 V from that of the stack with no layer, for an unknown cause. So the zero of these shifts is unsure by about that much, and those from the blank were mostly more negative than the measured ones.", "threshold_shift_of_all_cells_V": {"mean": -1.32, "standard_error": 0.08, "cells": 127, "mean_from_the_stack_with_no_layer": -1.052}, "r2SCAN": {"vacuum_step_hafnia_less_silica_eV": -0.309, "slab_gap_eV": 3.15, "highest_filled_state_shares": {"O": 0.73, "Si": 0.01, "Hf": 0.03, "Cs": 0.0, "Pb": 0.23}, "lowest_empty_state_shares": {"O": 0.36, "Si": 0.02, "Hf": 0.02, "Cs": 0.01, "Pb": 0.59}, "threshold_shift_V": -0.836, "largest_force_left_eV_per_angstrom": 0.11, "dopants": {"Cs": {"effective_coordination_number": 8.18, "oxygen_bond_angstrom": 3.237, "share_of_its_oxygens_on_Si": 0.72, "share_of_its_oxygens_on_Hf": 0.61}, "Pb": {"effective_coordination_number": 3.57, "oxygen_bond_angstrom": 2.332, "share_of_its_oxygens_on_Si": 0.47, "share_of_its_oxygens_on_Hf": 0.68}}, "Si_O_Si_bridges": 42, "oxygens_on_one_Si": 12, "O_O_bonds": 0}, "structure_from_the_learned_potentials": {"cell_angstrom": [10.5, 10.5, 30.0], "elements": "O O O O O O O O O Si O O Si Si O Si Si Si O O O O O O O Si O O O O O Si O O O O O O O O O O Si Si Si O Si O O O Si O O O Si Si O O Si Si Si O Si O Si Si O O Si O Si Si O Hf O O Hf Hf Hf O O Hf Hf O O O O Hf O O O O Hf Hf Hf Hf Hf O O O O Hf Hf O O O Hf O Hf O O O Hf Hf O O Hf O O Hf O Hf O O O Hf Hf O O O O O O Hf O O O O O O O O O O O Cs Pb Cs Pb O O Pb O Pb Pb O O Pb O", "tags": "011011101101010001010010001001110010000111001101111111010001000001001111211122121221111211221111112221122222122211212222221212211111221222121111111111111111111", "positions_angstrom": [[2.528, 2.356, 7.883], [2.368, 9.132, 13.648], [9.013, 0.772, 18.628], [9.384, 2.866, 5.61], [2.562, 3.579, 12.042], [0.078, 3.922, 12.886], [9.269, 0.157, 10.667], [5.701, 1.542, 8.268], [4.197, 2.097, 10.48], [2.408, 8.768, 9.51], [9.777, 0.232, 5.879], [1.108, 5.844, 11.294], [1.121, 2.605, 8.657], [10.356, 1.264, 17.846], [4.651, 5.591, 5.34], [5.046, 5.304, 8.494], [5.757, 1.38, 6.655], [10.136, 9.607, 9.774], [10.267, 6.33, 7.695], [8.578, 1.956, 12.508], [6.161, 8.542, 7.997], [0.676, 4.146, 8.5], [4.609, 9.826, 12.421], [8.3, 8.687, 6.328], [2.06, 7.514, 8.481], [2.782, 2.344, 6.264], [2.592, 8.653, 11.141], [6.246, 7.569, 5.554], [6.214, 5.723, 7.462], [10.178, 8.071, 10.368], [1.23, 9.903, 9.45], [10.141, 6.564, 11.029], [2.756, 3.814, 5.576], [6.211, 10.37, 6.181], [6.928, 1.852, 10.469], [10.495, 1.789, 7.815], [9.468, 9.701, 8.334], [2.093, 6.323, 6.171], [4.251, 1.66, 6.042], [3.928, 9.159, 9.07], [1.432, 2.203, 10.172], [6.026, 8.49, 10.673], [6.706, 8.83, 6.5], [8.045, 3.649, 6.196], [2.983, 9.768, 12.314], [2.527, 0.829, 12.068], [3.29, 5.213, 6.159], [6.374, 8.126, 13.374], [10.46, 2.85, 17.692], [4.811, 6.639, 9.386], [2.717, 2.196, 11.179], [5.575, 4.004, 9.363], [7.171, 10.306, 12.169], [7.222, 6.608, 15.463], [1.117, 7.121, 7.209], [8.009, 0.972, 11.404], [1.428, 1.684, 5.615], [7.371, 4.934, 5.368], [9.78, 4.975, 8.462], [1.414, 4.733, 12.511], [6.162, 5.963, 5.857], [6.855, 2.518, 6.22], [9.676, 9.382, 6.763], [8.59, 4.231, 7.636], [10.389, 1.69, 6.183], [5.247, 8.214, 9.276], [3.717, 4.89, 7.689], [0.492, 8.458, 6.518], [6.054, 9.157, 12.154], [9.358, 5.482, 9.978], [5.592, 2.378, 9.655], [7.012, 8.126, 14.927], [3.571, 9.07, 24.66], [3.358, 4.198, 19.327], [1.769, 5.788, 19.112], [0.114, 8.056, 20.328], [1.822, 2.67, 24.23], [1.822, 7.919, 24.227], [1.914, 7.15, 20.601], [7.074, 6.63, 24.596], [0.852, 7.914, 16.034], [3.571, 5.255, 23.129], [5.322, 7.918, 24.228], [1.546, 3.256, 19.94], [0.058, 5.496, 21.019], [7.072, 5.402, 21.027], [7.166, 7.859, 20.38], [0.075, 0.005, 23.129], [0.046, 0.633, 21.003], [5.346, 10.166, 18.644], [0.07, 3.82, 24.653], [5.32, 9.385, 22.84], [1.886, 1.335, 20.457], [7.307, 4.194, 19.363], [5.357, 6.739, 20.402], [8.651, 1.404, 20.524], [4.413, 8.782, 17.245], [7.112, 0.114, 20.973], [0.073, 6.631, 24.596], [3.573, 1.38, 24.602], [1.822, 4.134, 22.838], [5.274, 0.904, 20.256], [1.943, 6.415, 17.108], [8.824, 9.389, 22.836], [1.824, 1.408, 22.648], [8.825, 6.66, 22.642], [8.822, 2.668, 24.223], [0.073, 9.072, 24.654], [0.04, 4.461, 19.073], [7.069, 3.819, 24.649], [5.318, 1.406, 22.642], [7.073, 1.379, 24.593], [9.006, 6.916, 20.624], [1.412, 9.555, 17.033], [5.322, 6.657, 22.644], [3.62, 7.174, 16.085], [5.32, 2.669, 24.223], [8.821, 4.137, 22.835], [8.827, 1.409, 22.64], [0.071, 5.254, 23.128], [1.824, 6.656, 22.644], [7.072, 0.002, 23.127], [10.497, 0.44, 16.445], [3.572, 3.822, 24.656], [0.19, 5.397, 17.153], [7.071, 5.254, 23.128], [3.572, 0.004, 23.133], [2.385, 8.163, 18.21], [3.48, 0.199, 21.016], [7.439, 4.127, 17.348], [3.561, 5.386, 20.982], [3.737, 7.903, 20.594], [1.825, 9.383, 22.836], [8.823, 7.921, 24.224], [1.217, 0.603, 18.607], [3.572, 6.629, 24.6], [0.072, 1.38, 24.6], [5.319, 4.135, 22.833], [8.38, 8.959, 14.952], [7.072, 9.07, 24.653], [9.095, 3.294, 20.021], [3.881, 2.276, 19.598], [8.834, 5.717, 19.034], [6.715, 2.344, 19.888], [9.358, 6.647, 12.419], [7.555, 1.192, 15.4], [3.558, 7.11, 13.787], [2.194, 2.494, 15.207], [5.438, 5.454, 16.739], [3.109, 4.661, 17.359], [5.448, 7.371, 18.338], [10.269, 8.4, 13.89], [5.329, 4.915, 19.155], [7.366, 9.031, 18.499], [8.91, 4.94, 15.889], [3.128, 10.149, 16.468], [2.007, 5.497, 13.815], [8.5, 4.184, 12.387], [5.916, 8.901, 15.908]]}, "structure_after_r2SCAN": {"cell_angstrom": [10.5, 10.5, 30.0], "elements": "O O O O O O O O O Si O O Si Si O Si Si Si O O O O O O O Si O O O O O Si O O O O O O O O O O Si Si Si O Si O O O Si O O O Si Si O O Si Si Si O Si O Si Si O O Si O Si Si O Hf O O Hf Hf Hf O O Hf Hf O O O O Hf O O O O Hf Hf Hf Hf Hf O O O O Hf Hf O O O Hf O Hf O O O Hf Hf O O Hf O O Hf O Hf O O O Hf Hf O O O O O O Hf O O O O O O O O O O O Cs Pb Cs Pb O O Pb O Pb Pb O O Pb O", "tags": "011011101101010001010010001001110010000111001101111111010001000001001111211122121221111211221111112221122222122211212222221212211111221222121111111111111111111", "positions_angstrom": [[2.528, 2.356, 7.883], [2.247, 9.026, 13.517], [8.608, 0.268, 18.033], [9.384, 2.866, 5.61], [2.494, 3.555, 12.058], [-0.079, 3.766, 12.614], [9.21, 0.128, 10.674], [5.701, 1.542, 8.268], [4.157, 2.114, 10.476], [2.392, 8.798, 9.454], [9.777, 0.232, 5.879], [1.074, 5.863, 11.4], [1.121, 2.605, 8.657], [9.951, 0.744, 17.252], [4.651, 5.591, 5.34], [5.046, 5.304, 8.494], [5.757, 1.38, 6.655], [10.102, 9.586, 9.792], [10.267, 6.33, 7.695], [8.432, 1.871, 12.574], [6.161, 8.542, 7.997], [0.676, 4.146, 8.5], [4.564, 9.846, 12.446], [8.3, 8.687, 6.328], [2.06, 7.514, 8.481], [2.782, 2.344, 6.264], [2.668, 8.651, 11.049], [6.246, 7.569, 5.554], [6.214, 5.723, 7.462], [10.159, 8.051, 10.386], [1.192, 9.904, 9.456], [10.094, 6.542, 11.057], [2.756, 3.814, 5.576], [6.211, 10.37, 6.181], [6.857, 1.791, 10.498], [10.495, 1.789, 7.815], [9.468, 9.701, 8.334], [2.093, 6.323, 6.171], [4.251, 1.66, 6.042], [3.877, 9.202, 8.914], [1.405, 2.188, 10.164], [5.916, 8.576, 10.572], [6.706, 8.83, 6.5], [8.045, 3.649, 6.196], [2.941, 9.739, 12.278], [2.488, 0.802, 12.034], [3.29, 5.213, 6.159], [6.207, 7.875, 13.112], [10.04, 2.33, 17.075], [4.767, 6.654, 9.348], [2.678, 2.186, 11.178], [5.565, 3.999, 9.364], [7.137, 10.179, 12.18], [6.894, 6.205, 15.114], [1.117, 7.121, 7.209], [7.933, 0.894, 11.44], [1.428, 1.684, 5.615], [7.371, 4.934, 5.368], [9.78, 4.975, 8.462], [1.256, 4.622, 12.527], [6.162, 5.963, 5.857], [6.855, 2.518, 6.22], [9.676, 9.382, 6.763], [8.59, 4.231, 7.636], [10.389, 1.69, 6.183], [5.167, 8.236, 9.203], [3.717, 4.89, 7.689], [0.492, 8.458, 6.518], [5.952, 9.096, 12.089], [9.371, 5.475, 9.964], [5.559, 2.366, 9.66], [6.724, 7.755, 14.698], [3.183, 8.537, 24.064], [2.961, 3.677, 18.707], [1.384, 5.23, 18.437], [-0.265, 7.505, 19.701], [1.434, 2.136, 23.633], [1.435, 7.385, 23.631], [1.54, 6.569, 19.957], [6.686, 6.096, 24.0], [0.5, 7.515, 15.483], [3.183, 4.721, 22.533], [4.934, 7.384, 23.632], [1.153, 2.738, 19.324], [-0.308, 4.964, 20.408], [6.689, 4.84, 20.437], [6.788, 7.309, 19.885], [-0.312, -0.529, 22.533], [-0.341, 0.107, 20.418], [5.028, 9.647, 18.192], [-0.318, 3.287, 24.057], [4.933, 8.851, 22.244], [1.506, 0.846, 19.898], [6.921, 3.662, 18.775], [4.991, 6.191, 19.832], [8.279, 0.895, 19.947], [4.04, 8.28, 16.924], [6.747, -0.403, 20.393], [-0.315, 6.097, 24.0], [3.186, 0.847, 24.006], [1.435, 3.6, 22.242], [4.892, 0.426, 19.752], [1.558, 5.86, 16.368], [8.437, 8.855, 22.24], [1.436, 0.874, 22.052], [8.438, 6.126, 22.046], [8.434, 2.134, 23.626], [-0.315, 8.538, 24.058], [-0.346, 3.941, 18.463], [6.682, 3.285, 24.053], [4.931, 0.872, 22.046], [6.686, 0.845, 23.997], [8.631, 6.378, 20.032], [1.088, 9.057, 16.633], [4.934, 6.123, 22.048], [3.344, 6.753, 15.62], [4.933, 2.135, 23.627], [8.434, 3.604, 22.238], [8.44, 0.875, 22.044], [-0.316, 4.72, 22.531], [1.437, 6.122, 22.048], [6.685, -0.531, 22.531], [10.162, -0.104, 15.879], [3.184, 3.288, 24.059], [-0.213, 4.89, 16.528], [6.683, 4.72, 22.531], [3.184, -0.53, 22.537], [2.0, 7.571, 17.684], [3.084, -0.326, 20.426], [7.046, 3.59, 16.763], [3.139, 4.847, 20.376], [3.362, 7.348, 19.97], [1.437, 8.849, 22.24], [8.436, 7.387, 23.628], [0.794, 0.132, 18.072], [3.184, 6.095, 24.003], [-0.315, 0.846, 24.003], [4.932, 3.602, 22.237], [8.062, 8.601, 14.896], [6.685, 8.536, 24.057], [8.719, 2.772, 19.425], [3.488, 1.765, 19.047], [8.446, 5.191, 18.429], [6.34, 1.829, 19.326], [9.232, 6.589, 12.393], [6.904, 0.85, 15.251], [3.282, 6.926, 13.417], [1.706, 2.002, 14.853], [5.047, 4.954, 16.169], [2.753, 4.131, 16.725], [5.144, 6.808, 17.82], [9.893, 8.509, 13.698], [4.939, 4.365, 18.555], [7.048, 8.528, 18.017], [8.488, 4.495, 15.352], [2.81, 9.705, 16.187], [1.722, 5.274, 13.946], [8.326, 4.08, 12.169], [5.547, 8.485, 15.581]]}, "run_times": ["melt and quench of 2 cells with the learned potential PET-MAD, 64 runs (159 atoms): 3,173 to 6,071 s each on 4 vCPUs (AMD EPYC).", "r²SCAN relaxation, 127 runs (159 atoms): 117 to 1,198 s each on 16 vCPUs (AMD EPYC, Intel Xeon).", "HSE06 single point, 4 runs (159 atoms): 474 to 796 s each on 16 vCPUs (AMD EPYC, Intel Xeon)."]}